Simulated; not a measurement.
{"formula": "BaMo2O3(PO4)(P2O7)", "space_group": "Cc", "property": "surface energy and band edges", "of": {"face": "(1 1 0)", "terminations": ["O, with BaO at 0.41 Å beneath it as cut", "O, with BaO at 0.15 Å beneath it as cut"]}, "method": {"name": "r²SCAN+U (U = 2.7 eV on Mo) on a slab", "program": "dft"}, "notes": ["Those differ slightly, which adds to the error of any difference between the runs, and can by itself fail a check.", "The cut parts a slightly buckled plane of atoms, and a face that ends in the whole plane can have very different values.", "The cut breaks 14.3 Ba–O (2.64 to 3.18 Å), 1.4 Mo–O (1.79 Å) and 1.4 P–O (1.60 Å) bonds per nm², for the two new faces together.", "The slab's two sides differ, so its energy and stress are their means, and any pair of numbers is in the order of the terminations.", "In the slab, the orbitals that have a U started from the crystal's own filling. The free atoms were slightly shaken. The outer ions' other fillings weren't searched, and one may lie lower.", "The slab is bare and stoichiometric. A learned potential (PET-OMat) chose its cut and starting positions, from which r²SCAN+U relaxed it, with its middle held.", "The remaining notes are on the crystal's structure and ground state.", "The gap in r²SCAN+U may be too narrow, but a U on Mo or W can also open a gap in a crystal that is really a metal.", "r²SCAN+U can choose the wrong magnetic order, or give one to a crystal that really has none.", "A U can give moments to a compound with one d electron that really has none, as it does the metal SrVO₃, and VO₂, whose ions really pair."], "caution": "Some of these results are doubtful; see the notes after them.", "values": {"mean_surface_energy_J_per_m2": null, "ionisation_energy_eV": null, "electron_affinity_eV": null}, "structure": {"cell": {"a": 13.123, "b": 9.698, "c": 8.673, "beta": 99.54}, "sites": [["Ba", "4a", -0.0013, 0.0434, -0.0025], ["Mo", "4a", 0.1529, 0.3326, 0.3436], ["Mo", "4a", 0.348, 0.1506, 0.1687], ["P", "4a", 0.0087, 0.4313, 0.0031], ["P", "4a", 0.2207, 0.1146, 0.8079], ["P", "4a", 0.2842, 0.3926, 0.6966], ["O", "4a", 0.0552, 0.3327, 0.1376], ["O", "4a", 0.0812, 0.2284, 0.439], ["O", "4a", 0.0913, 0.4945, 0.9192], ["O", "4a", 0.1135, 0.0629, 0.7481], ["O", "4a", 0.2225, 0.2758, 0.7703], ["O", "4a", 0.2284, 0.4773, 0.2275], ["O", "4a", 0.2327, 0.2062, 0.2717], ["O", "4a", 0.2352, 0.1093, 0.9882], ["O", "4a", 0.2699, 0.3644, 0.5184], ["O", "4a", 0.3095, 0.0498, 0.7436], ["O", "4a", 0.3829, 0.3087, 0.1152], ["O", "4a", 0.3976, 0.394, 0.7585], ["O", "4a", 0.4402, 0.1632, 0.3872], ["O", "4a", 0.4511, 0.046, 0.0705]], "relaxed_in": "r²SCAN+U (U = 2.7 eV on Mo)", "starting_structure": "a calculated one from the Materials Project", "slab": {"atoms": 80, "thickness_A": 15.5, "surface_cell": {"a": 8.16, "b": 8.67, "gamma": 97.7}}}, "ground_state": {"method": "r²SCAN+U", "program": "dft", "energy_above_hull_meV_per_atom": 0, "magnetic_order": "ferromagnetic", "kind_of_order_is_decided_in_this_method": false}, "notes_on_the_results": {"notes": ["The slab, or the cell that it's set against, may not have kept the crystal's state of spins and orbitals, since the slab has under a quarter of that cell's gap. So its figures are unreliable, and none is given as a value.", "The remaining notes are on the crystal's structure and ground state.", "The magnetic order is undecided, since the lowest states are too close to rank with confidence.", "The gap depends on the order: in r²SCAN+U and on the same k-points, another state, with opposed spins and no net moment, has a gap that is 0.20 eV wider."], "on_the_method": {"known_error": "None applies, since it gives no value."}}, "run_times": {"this_property": ["The learned potential PET-OMat, first guess at the structure, which DFT may not use (40 atoms): 15 s on 4 vCPUs (AMD EPYC).", "The learned potential PET-OMat, screening and relaxations of candidate slabs, 4 runs: from 2.1 min (at most 96 atoms, 1 face) to 11 min (at most 200 atoms, 8 faces) on 16 vCPUs (Intel Xeon), summing to 22 min.", "r²SCAN+U single point, 12 runs (spin-polarised): from 27 s (40 atoms, 3×3×3 k-mesh) to 61 min (120 atoms, 49 k-points, cell with vacuum) on 16 vCPUs, summing to 2.2 h.", "r²SCAN+U single point, 5 runs (120 atoms, 49 k-points, spin-polarised, cell with vacuum): 8.9 to 33 min each on 32 vCPUs (AMD EPYC), summing to 88 min.", "r²SCAN+U single point, unfinished (240 atoms, 24 k-points, spin-polarised, cell with vacuum): 2.1 h on 32 vCPUs (Intel Xeon).", "r²SCAN+U single point, 3 runs (9 k-points, spin-polarised, cell with vacuum): from 4.8 min (80 atoms) to 51 min (120 atoms) on 16 vCPUs (AMD EPYC), summing to 97 min.", "r²SCAN+U single point, 3 runs (spin-polarised, cell with vacuum): from 17 min (80 atoms, 49 k-points) to 2.3 h (120 atoms, 9 k-points) on 32 vCPUs, summing to 3.3 h.", "r²SCAN+U relaxation in a fixed cell, 7 runs (spin-polarised): from 75 s (40 atoms, 3×3×3 k-mesh, 8 steps) to 10 min (40 atoms, 392 k-points, 9 steps) on 16 vCPUs (AMD EPYC), summing to 38 min.", "r²SCAN+U relaxation in a fixed cell, 3 runs (spin-polarised): from 6.3 min (40 atoms, 441 k-points, 9 steps) to 36 min (120 atoms, 25 k-points, cell with vacuum, 27 steps) on 32 vCPUs (AMD EPYC), summing to 64 min.", "r²SCAN+U single point with band energies (120 atoms, 49 k-points, bands at 20 k-points, spin-polarised, cell with vacuum): 12 min on 32 vCPUs (AMD EPYC).", "r²SCAN+U single point with band energies (40 atoms, 18 k-points, bands at 1 k-point, spin-polarised): 16 s on 16 vCPUs (AMD EPYC).", "HSE06 single point with band energies (40 atoms, 18 k-points, bands at 2 k-points, spin-polarised): 2.5 min on 16 vCPUs (AMD EPYC).", "PBEsol+U single point, 2 runs (40 atoms, 9 k-points, spin-polarised): 28 to 43 s each on 4 vCPUs (AMD EPYC).", "PBEsol+U search for the lowest filling of the orbitals (40 atoms, 9 k-points, spin-polarised, light settings): 2.4 min on 4 vCPUs (AMD EPYC).", "HSE06 single point with band energies (40 atoms, 18 k-points, bands at 2 k-points, spin-polarised): 6.1 min on 32 vCPUs (AMD EPYC).", "HSE06 single point, 2 runs (80 atoms, 9 k-points, spin-polarised, cell with vacuum): 3.1 to 4.7 h each on 32 vCPUs (AMD EPYC).", "r²SCAN+U relaxation in a fixed cell, 3 runs (80 atoms, 4 k-points, spin-polarised, cell with vacuum): from 27 min (15 steps) to 38 min (16 steps) on 16 vCPUs (AMD EPYC), summing to 1.7 h.", "r²SCAN+U relaxation in a fixed cell, 2 runs (25 k-points, spin-polarised, cell with vacuum): 25 min (80 atoms, 4 steps) and 4.3 h (120 atoms, 15 steps) on 32 vCPUs.", "r²SCAN+U relaxation in a fixed cell, unconverged (80 atoms, 4 k-points, spin-polarised, cell with vacuum, 50 steps): 96 min on 16 vCPUs (AMD EPYC).", "r²SCAN+U single point, with its SCF unconverged (120 atoms, 9 k-points, spin-polarised, cell with vacuum): 50 min on 16 vCPUs (AMD EPYC).", "Together these used 808 vCPU-hours.", "These runs were for 5 cuts of its faces together."]}}